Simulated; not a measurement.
{"formula": "MgCdTeSe", "space_group": "R3m", "property": "point defect", "of": {"defect": "Li on Cd's site"}, "method": {"name": "r²SCAN+rVV10 supercell at one k-point, searched from several starting structures in PBEsol, corrected for its size, and set against HSE06's band edges", "program": "VASP 6.6.1, with our DFT code for the band edges and the permittivity, and pydefect 0.10.1 for the correction", "known_error": "Twenty-four acceptors' levels were 0.26 eV from measured ones on average, and mostly too deep; formation energies were 0.5 eV off for Schottky and Frenkel pairs, nearly all in halides, and a like calculation of neutral oxygen vacancies was 0.8 eV off."}, "notes": ["Charges from +1 to −1 were calculated, in a supercell of 48 atoms whose images lie 11.7 Å apart. There, at one mean-value k-point, away from Γ, VASP relaxed eight defect structures with PBEsol, and then, with r²SCAN+rVV10, the best at each charge that the defect held. A relaxation stops, often at its first step in the second functional, once it is predicted to gain under 4 meV more in the first or 8 meV in the second, and that gain is counted. One that runs out of steps may have up to 50 meV left. The size correction (after Kumagai and Oba) uses a static permittivity of 8.5.", "Only the nearest neighbours are listed, so longer bonds may be left out.", "The remaining notes are on the crystal's structure and ground state.", "The gap in r²SCAN+rVV10 is typically 20 to 30% too narrow, by our tests.", "With spin–orbit coupling a gap in r²SCAN+rVV10 is usually too narrow, so it needn't be nearer the real one than the gap without."], "caution": "Some of these results are doubtful; see the notes after them.", "values": {"host_band_gap_eV": 1.83, "stable_charges": [0, -1], "transition_levels": [{"charges": "0/-1", "above_valence_band_eV": 0.11, "below_conduction_band_eV": 1.72, "kind": "shallow acceptor"}], "formation_energy_with_fermi_level_at_valence_band_top_eV": {"0": 0.79, "-1": 0.9}, "formation_energy_with_fermi_level_in_mid_gap_eV": -0.01, "growth_for_these_energies": {"favours_the_defect": "most", "chemical_potentials_from_elements_at_0_K_eV": {"Li": -1.77, "Cd": -1.03}, "in_equilibrium_with": ["the phases into which the crystal would decompose, in its place", "elemental Te", "solid CdTe from the Materials Project", "solid Li₂Te from the Materials Project"]}}, "structure": {"cell": {"a": 4.409, "c": 21.656}, "sites": [["Mg", "3a", 0, 0, 0], ["Cd", "3a", 0, 0, 0.4864], ["Te", "3a", 0, 0, 0.8709], ["Se", "3a", 0, 0, 0.364]], "relaxed_in": "r²SCAN+rVV10", "starting_structure": "a calculated one from the Alexandria database"}, "ground_state": {"method": "r²SCAN+rVV10", "program": "our DFT code", "energy_above_hull_meV_per_atom": 72, "magnetic_order": "none"}, "notes_on_the_results": {"notes": ["Aligned by the mean electrostatic potential, HSE06's valence-band top lies 0.24 eV below r²SCAN+rVV10's, and its conduction-band bottom 0.10 eV above r²SCAN+rVV10's, whose gap is 1.48 eV with the supercell's settings. These values leave out spin–orbit coupling, which narrows the ground state's gap by 0.26 eV. Unless it is said below, a deep level stays put while those edges move, so its depth changes by that edge's shift.", "The level (0/−1) is shallow: no deeper state of its hole was found by a search that began in PBEsol, and a hydrogen-like model with a calculated band mass of 0.59 free-electron masses binds it by roughly 0.11 eV.", "At a charge of −1, it has 1 Se at 2.48 Å and 3 Te at 2.68 Å, where Cd had 1 Se at 2.65 Å and 3 Te at 2.78 Å.", "These energies put the crystal 72 meV per atom above its competing phases of other formulas, so it is taken as level with them, which narrows the chemical potentials' range or fixes them.", "With the Fermi level less than 0.93 eV below the conduction-band bottom its energy is below zero, so it would form until it had pushed the Fermi level back. No growth is in equilibrium with so unstable a crystal. Its own atoms' chemical potentials are on average 0.07 eV higher than those that are used, and one element's may be many times that, which would shift the formation energies, but not the levels."]}, "run_times": {"this_property": ["Our DFT code, r²SCAN single point, 2 runs (4 atoms): 7 s (108 k-points) and 10 s (338 k-points) on 4 vCPUs (AMD EPYC).", "Our DFT code, r²SCAN single point with band energies, 2 runs (4 atoms, 108 k-points): 6 s (bands at 3 k-points) and 11 s (bands at 68 k-points) on 4 vCPUs (AMD EPYC).", "Our DFT code, HSE06 single point (4 atoms, 108 k-points): 18 s on 16 vCPUs (AMD EPYC).", "Our DFT code, r²SCAN single point with band energies (4 atoms, 196 k-points, bands at 4 k-points): 11 s on 4 vCPUs (Intel Xeon Platinum 8124M).", "Our DFT code, r²SCAN DFPT Γ-point phonons, permittivity and Born charges with their ground state (4 atoms, 108 k-points, 256-point k-mesh for the density and further k-points of its own for the field's response): 78 s on 4 vCPUs (Intel Xeon 6975P-C).", "pydefect, finite-size charge corrections, 7 runs: 1 to 2 s each on 4 vCPUs, summing to 13 s.", "Its runs, timed or not, include those on the perfect crystal, and any on an element, but not those behind its hull of competing phases."]}}